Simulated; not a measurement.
{"layers_of": "Me-amd", "formula": "C4H9N2", "series": "Only the coverage changes.", "abbreviations": {"Me-amd": "N,N'-dimethylacetamidinate, C4H9N2"}, "face": "θ-CuAl₂(101)", "about": "Part of a network of reactions for the thermal atomic layer deposition of CuAl2 on itself. The slab was cut from the crystal at rev-vdW-DF2's lattice (a = 6.044, c = 4.870 Å), and is 6.3 Å thick, with its lowest 42% of atoms held and Al and Cu outermost. In rev-vdW-DF2 its surface energy is 20% above that of the lowest face that was tried, (001), at chemical potentials midway between those of the film's equilibria with its two neighbouring solids. In rev-vdW-DF2's tests of this slab with Cl, CO and an adatom, a finer k-mesh than the energies' moved an energy of adsorption by up to 0.03 eV (2.5%), a wider cell (where the site was the same) by 0.01 eV (1.1%), and more held layers by 0.11 eV (10.4%), where the percentages are of those energies' mean size. By rev-vdW-DF2's static energies this ending would take up more Al even at the film's Al-poor limit, so a lone fragment here binds to a face that would probably be partly covered. The film is taken to be this form of the crystal, though it may grow in another, or be amorphous.", "method": "Plane-wave PAW DFT in our DFT code. rev-vdW-DF2 made the structures and vibrations, from starts that learned potentials proposed, and r²SCAN+rVV10, optB88-vdW and RPBE are single points on those structures. optB88-vdW is close kin to rev-vdW-DF2, so their agreement shows little. RPBE has no dispersion, so it binds large fragments too weakly, to the slab and to each other. A star marks what is adsorbed. Energies are electronic, with no zero-point energy unless they say so. PET-MAD ran with D3 dispersion. The slab is Al48Cu24, with its lowest 30 atoms held, in a cell of 1.41 nm² by 25 Å, with a dipole correction. Its k-mesh is 2×2 shifted for structures and 3×3 shifted for energies, which are extrapolated from a Gaussian smearing of 0.2 eV. Each energy had a search for lower electronic states. rev-vdW-DF2's also tested for a magnet, and the other methods have spin only where it found one. Each layer is the lowest that was found with every copy whole and touching the slab, and with no atom of the slab over about 1.8 Å from its site. It has to repeat with the cell, so an order that doesn't fit is missed. Copies may not come within bonding distance, of about 1.25 single bonds, except by metal, Si or B atoms, or as bare P. Nothing here tests a layer against breaking up, or against a compound of the film. The cell holds only a few copies, and some counts can't pack evenly in it. So where the binding jumps, and by how much, depends on the cell as well as on the ligand. ", "known_errors": ["Against 9 binding energies of H, O and small molecules on Ru, Rh and Ir, derived from measurements, the mean absolute error was 0.33 eV (29% of the mean size) in rev-vdW-DF2, 0.49 (43%) in r²SCAN+rVV10, 0.33 (29%) in optB88-vdW and 0.29 (25%) in RPBE. In rev-vdW-DF2, all of them were too strong. RPBE's error is mostly that of NH₃ and two alkanes, which it binds too weakly or not at all. In rev-vdW-DF2, 7 differences between them of over 0.2 eV (0.61 on average) were 25% off, and 100% had the right sign. So rev-vdW-DF2 missed our pass mark (0.2 eV and 25%, with differences under 50% off and 85% right in sign). Trends between faces are barely tested. No measured case had a halogen, a precursor or a large ligand, or was on Mo or a compound.", "Against the 7 densest layers seen in vacuum on Ru and Rh, the mean absolute error was 0.10 of a layer (17% of the mean size) in rev-vdW-DF2, 0.14 (23%) in r²SCAN+rVV10, 0.10 (17%) in optB88-vdW and 0.08 (14%) in RPBE. Ours end where one more molecule binds by under 30 kT, partly at assumed temperatures, and Cl's and Br's were 56% and 31% too dense in rev-vdW-DF2, though slow sticking may limit the measured ones. Against 2 measured falls of binding with coverage on Ru, the mean absolute error was 0.18 eV (41% of the mean size) in rev-vdW-DF2, 0.15 (34%) in r²SCAN+rVV10, 0.18 (40%) in optB88-vdW and 0.07 (16%) in RPBE. So rev-vdW-DF2 met our pass mark (20% in the layers, and 0.2 eV and 50% in the falls). No measured case was of a large ligand, or on Mo or a compound.", "For 42 random fragments and faces, a search twice as long from another seed differed by 0.010 eV a copy on average over 216 counts (4% of their mean change with coverage), and 0.24 at worst, where no atom of the slab had moved by over 0.8 Å. Where one had, it was 0.037 eV a copy on average over 69 counts (11% of their mean change with coverage), and 0.23 at worst.", "In 54 random cases with no spin in the narrower cells, VASP's r²SCAN+rVV10 gave the changes in a copy's mean energy with coverage within 0.011 eV of this program's on average (2.4% of their mean size), and 0.05 eV at worst."], "search": "At each count the learned potential PET-MAD began 48 to 96 relaxations, of ordered and random arrangements and of changes to the lowest. Another learned potential also ranked the lowest, with short anneals. DFT relaxed up to 7 of each count, and a lower one may exist.", "reaction": "4 CH4(g) + 2 NH3(g) → Me-amd* + 6.5 H2(g)", "how_to_read": "A further copy's energy is the mean for those added since the row before. Structures have z from the clean slab's highest atom, and leave out H. Distances between copies leave out H.", "clean_face_in_rev-vdW-DF2": {"sides_Å": [[12.09, 0.0], [-3.02, 11.64]], "repeats_of_its_smallest_cell": 6, "work_function_eV": 4.6, "highest_atoms_Å": "Cu -0.02 5.92 -2.20; Cu 6.03 5.92 -2.20; Cu 3.01 2.04 -2.20; Cu 9.05 2.04 -2.20; Cu 9.05 9.81 -2.20; Cu 3.01 9.81 -2.20; Al 10.03 4.37 -1.84; Al 3.99 4.37 -1.84; Al 0.96 0.49 -1.84; Al 7.01 0.49 -1.84; Al 7.01 8.26 -1.84; Al 0.96 8.26 -1.84; Al 2.02 5.88 -0.70; Al 8.06 5.88 -0.70; Al 5.04 2.00 -0.70; Al 11.09 1.99 -0.70; Al -1.00 9.76 -0.70; Al 5.04 9.76 -0.70; Cu 0.02 4.31 -0.32; Cu 6.06 4.31 -0.31; Cu 3.04 0.43 -0.31; Cu 9.08 0.42 -0.32; Cu 9.08 8.19 -0.32; Cu 3.04 8.19 -0.32; Al 4.68 6.40 0.00; Al -1.36 6.40 0.00; Al 7.71 2.52 0.00; Al 1.66 2.52 0.00; Al 1.66 10.29 0.00; Al 7.71 10.28 0.00"}, "layers": [{"copies": 1, "per_nm²": 0.7, "each_further_copy_eV": {"rev-vdW-DF2": 2.85, "r²SCAN+rVV10": 3.36, "optB88-vdW": 2.67, "RPBE": 4.65, "range": "1.98 eV, 59% of their mean size (0.69 eV without RPBE)", "signs": "agree"}, "in_rev-vdW-DF2": {"copies_by_their_bonds": {"N to 1 Al (×2)": 1}, "bonds_to_the_slab_Å": {"N–Al": "1.92 to 1.97"}, "mean_bader_charge_e": -0.94, "work_function_eV": 3.64, "largest_move_of_a_slab_atom_Å": 0.64, "structure_Å": "C 1.77 3.85 2.70; N 2.67 3.09 1.82; C 3.72 2.46 2.39; C 3.81 2.45 3.89; N 4.65 1.87 1.65; C 5.68 1.07 2.32"}}, {"copies": 2, "per_nm²": 1.4, "each_further_copy_eV": {"rev-vdW-DF2": 2.8, "r²SCAN+rVV10": 3.34, "optB88-vdW": 2.56, "RPBE": 4.81, "range": "2.25 eV, 67% of their mean size (0.78 eV without RPBE)", "signs": "agree"}, "mean_of_all_copies_eV": {"rev-vdW-DF2": 2.83, "r²SCAN+rVV10": 3.35, "optB88-vdW": 2.61, "RPBE": 4.73}, "in_rev-vdW-DF2": {"copies_by_their_bonds": {"N to 1 Al (×2)": 2}, "bonds_to_the_slab_Å": {"N–Al": "1.94 to 1.97"}, "to_the_nearest_other_copy_Å": "3.79", "mean_bader_charge_e": -0.97, "work_function_eV": 3.03, "largest_move_of_a_slab_atom_Å": 0.79, "structure_Å": "C 8.11 4.11 2.68; N 8.90 3.23 1.81; C 9.94 2.57 2.37; C 10.08 2.61 3.87; N 10.82 1.93 1.62; C 11.85 1.10 2.25; C 2.08 4.12 2.68; N 2.86 3.23 1.81; C 3.89 2.57 2.37; C 4.03 2.60 3.87; N 4.78 1.92 1.62; C 5.80 1.09 2.26"}}, {"copies": 3, "per_nm²": 2.1, "mean_of_all_copies_eV": {"rev-vdW-DF2": 2.95, "r²SCAN+rVV10": 3.41, "optB88-vdW": 2.71, "RPBE": 4.95}, "in_rev-vdW-DF2": {"copies_by_their_bonds": {"N to 1 Al (×2)": 3}, "bonds_to_the_slab_Å": {"N–Al": "1.95 to 1.99"}, "to_the_nearest_other_copy_Å": "3.36 to 3.55", "mean_bader_charge_e": -0.98, "work_function_eV": 2.49, "largest_move_of_a_slab_atom_Å": 1.47, "structure_Å": "C 8.10 7.21 2.84; N 6.99 6.76 2.01; C 5.79 6.62 2.59; C 5.67 6.90 4.07; N 4.71 6.27 1.88; C 3.46 5.98 2.58; C 6.39 -1.64 2.53; N 5.80 -0.55 1.75; C 5.59 0.63 2.36; C 5.84 0.74 3.84; N 5.15 1.68 1.67; C 4.69 2.86 2.40; C 8.79 2.37 2.41; N 9.34 3.50 1.66; C 10.29 4.26 2.21; C 10.86 3.93 3.57; N 10.81 5.32 1.54; C 11.78 6.17 2.24"}}, {"copies": 4, "per_nm²": 2.8, "mean_of_all_copies_eV": {"rev-vdW-DF2": 3.0, "r²SCAN+rVV10": 3.47, "optB88-vdW": 2.75, "RPBE": 5.09}, "in_rev-vdW-DF2": {"copies_by_their_bonds": {"N to 1 Al (×2)": 4}, "bonds_to_the_slab_Å": {"N–Al": "1.95 to 2.00"}, "to_the_nearest_other_copy_Å": "3.37 to 3.41", "work_function_eV": 2.14, "largest_move_of_a_slab_atom_Å": 1.41, "structure_Å": "C 11.90 9.53 2.37; N 10.64 9.74 1.67; C 9.57 10.04 2.40; C 9.73 10.17 3.90; N 8.36 10.23 1.84; C 7.19 10.39 2.71; C 8.67 2.33 2.37; N 9.28 3.43 1.62; C 10.28 4.13 2.17; C 10.87 3.72 3.49; N 10.82 5.18 1.52; C 11.81 5.99 2.23; C 6.28 -1.62 2.57; N 5.78 -0.50 1.77; C 5.54 0.67 2.39; C 5.73 0.75 3.89; N 5.12 1.73 1.70; C 4.67 2.91 2.43; C 8.20 6.85 2.85; N 7.03 6.60 2.01; C 5.85 6.44 2.62; C 5.80 6.40 4.13; N 4.72 6.33 1.92; C 3.45 6.24 2.64"}}, {"copies": 5, "per_nm²": 3.6, "mean_of_all_copies_eV": {"rev-vdW-DF2": 3.22, "r²SCAN+rVV10": 3.71, "optB88-vdW": 2.96, "RPBE": 5.49}, "in_rev-vdW-DF2": {"copies_by_their_bonds": {"N to 1 Al (×2)": 4, "N to 1 Al; N to 1 Cu": 1}, "bonds_to_the_slab_Å": {"N–Al": "1.92 to 2.03", "N–Cu": "2.03"}, "to_the_nearest_other_copy_Å": "3.02 to 3.33", "mean_bader_charge_e": -0.95, "work_function_eV": 1.96, "largest_move_of_a_slab_atom_Å": 1.38, "structure_Å": "C 4.77 -2.11 2.72; N 4.98 -0.89 1.95; C 5.07 0.27 2.62; C 4.97 0.22 4.13; N 5.26 1.43 1.96; C 5.52 2.63 2.76; C 11.20 3.29 2.77; N 10.40 2.39 1.96; C 9.62 1.48 2.56; C 9.51 1.44 4.07; N 8.91 0.63 1.83; C 8.04 -0.27 2.54; C 4.91 7.98 2.66; N 5.69 7.11 1.79; C 6.64 6.35 2.37; C 6.63 6.15 3.87; N 7.57 5.77 1.63; C 8.56 4.94 2.29; C -0.90 -1.73 2.18; N -0.18 -0.61 1.57; C 0.62 0.15 2.32; C 0.84 -0.20 3.77; N 1.28 1.19 1.78; C 2.23 1.88 2.64; C -1.26 7.36 2.79; N -0.28 6.80 1.87; C 0.86 6.29 2.39; C 1.05 6.29 3.89; N 1.79 5.79 1.58; C 2.94 5.10 2.16"}}, {"copies": 6, "per_nm²": 4.3, "mean_of_all_copies_eV": {"rev-vdW-DF2": 3.58, "r²SCAN+rVV10": 4.07, "optB88-vdW": 3.33, "RPBE": 6.19}, "in_rev-vdW-DF2": {"copies_by_their_bonds": {"N to 1 Al (×2)": 6}, "bonds_to_the_slab_Å": {"N–Al": "1.94 to 2.03"}, "to_the_nearest_other_copy_Å": "2.96 to 2.98", "mean_bader_charge_e": -0.99, "work_function_eV": 1.81, "largest_move_of_a_slab_atom_Å": 0.51, "structure_Å": "C 5.11 2.81 2.53; N 5.11 1.58 1.75; C 5.10 0.42 2.41; C 5.15 0.41 3.93; N 5.03 -0.74 1.74; C 4.90 -1.98 2.49; C -1.17 10.62 2.45; N -1.06 9.36 1.73; C -0.87 8.24 2.42; C -0.82 8.24 3.94; N -0.72 7.07 1.78; C -0.61 5.85 2.55; C 2.40 6.70 2.56; N 2.28 5.48 1.79; C 2.22 4.32 2.45; C 2.17 4.30 3.97; N 2.21 3.17 1.78; C 2.23 1.92 2.51; C 8.44 6.70 2.56; N 8.32 5.48 1.79; C 8.26 4.32 2.45; C 8.22 4.30 3.97; N 8.25 3.17 1.78; C 8.28 1.92 2.51; C 11.15 2.81 2.53; N 11.16 1.58 1.75; C 11.15 0.42 2.41; C 11.20 0.41 3.93; N 11.08 -0.74 1.74; C 10.94 -1.98 2.49; C 4.87 10.62 2.45; N 4.98 9.36 1.73; C 5.17 8.24 2.42; C 5.22 8.24 3.94; N 5.33 7.07 1.78; C 5.43 5.85 2.55"}}, {"copies": 7, "per_nm²": 5.0, "mean_of_all_copies_eV": {"rev-vdW-DF2": 4.32, "r²SCAN+rVV10": 4.81, "optB88-vdW": 4.09, "RPBE": 6.89}, "in_rev-vdW-DF2": {"copies_by_their_bonds": {"N to 1 Al": 3, "N to 1 Cu; N to 2 Al": 2, "N to 1 Al; N to 1 Cu": 1, "N to 1 Al (×2)": 1}, "bonds_to_the_slab_Å": {"N–Al": "1.90 to 2.32", "N–Cu": "2.00 to 2.07"}, "to_the_nearest_other_copy_Å": "2.70 to 2.87", "mean_bader_charge_e": -0.86, "work_function_eV": 2.59, "largest_move_of_a_slab_atom_Å": 1.09, "structure_Å": "C 5.63 5.29 2.39; N 4.59 6.08 1.75; C 3.91 6.93 2.53; C 4.11 6.91 4.03; N 3.16 7.88 1.97; C 2.80 8.94 2.88; C 9.61 11.73 2.17; N 9.44 10.40 1.54; C 9.17 9.29 2.33; C 9.12 9.27 3.83; N 9.02 8.16 1.67; C 8.83 6.94 2.42; C 6.87 12.87 2.97; N 6.66 11.96 1.86; C 6.47 10.71 2.19; C 6.19 10.34 3.63; N 6.54 9.79 1.18; C 6.25 8.41 1.55; C 0.02 2.98 4.72; N 0.53 2.68 3.40; C 1.73 3.09 3.10; C 2.54 3.92 4.08; N 2.28 2.84 1.87; C 3.73 2.99 1.77; C 6.83 0.33 2.02; N 5.40 0.32 2.27; C 5.03 0.52 3.58; C 6.05 0.18 4.67; N 3.83 0.92 3.88; C 3.36 0.83 5.24; C 6.44 3.29 4.84; N 7.03 3.12 3.53; C 8.14 3.75 3.26; C 8.84 4.49 4.39; N 8.67 3.70 2.00; C 10.05 4.10 1.81; C 0.59 5.58 2.12; N 0.00 6.83 1.66; C -0.02 7.83 2.54; C 0.14 7.48 4.02; N -0.22 9.07 2.14; C -0.09 10.14 3.11"}}], "denser_layers": "The search stopped once further copies bound over 3.5 eV more weakly than a lone one on PET-MAD. ", "lower_structures": ["In rev-vdW-DF2, with 5 in the cell, a start in which one of the slab's atoms left its site ended 0.11 eV a cell lower, so that layer is at best metastable."], "whether_the_methods_agree_on_further_copies": {"margin_eV": 0.05, "on_each_member's_sign": {"agree": 2, "disagree": 0}, "on_each_pair's_order": {"agree": 0, "disagree": 1}}, "doubts": ["Some of these results are doubtful; see the notes after them."], "notes_on_the_results": {"doubts": ["With 3, 4, 5, 7 in the cell, atoms of the slab move by up to 1.5 Å, which the listed structures don't show. So those energies include a lifting of atoms or a rebuilding of the face, which wasn't searched for itself. They can lie several eV a cell above the lowest, so no further copy's energy is listed between such a row and the next."]}, "run_times": ["a search for a fragment's layers with the learned potential PET-MAD (192 atoms): 5,520 s on 16 vCPUs (AMD EPYC).", "anneals by molecular dynamics, and relaxations with a learned potential, and not DFT, 7 runs (87 to 177 atoms): 84 to 168 s each on one shared H100.", "relaxations with a learned potential, and not DFT, 7 runs (87 to 177 atoms): 2 to 4 s each on one shared H100.", "rev-vdW-DF2 relaxation of a slab in our DFT code, 30 runs (72 to 177 atoms): 53 to 769 s each on 16 vCPUs (AMD EPYC, Intel Xeon).", "rev-vdW-DF2 single point on a slab in our DFT code, with a search for lower electronic states, 9 runs (72 to 177 atoms): 18 to 480 s each on 16 vCPUs (AMD EPYC, Intel Xeon).", "r²SCAN+rVV10 single point on a slab in our DFT code, with a search for lower electronic states, 8 runs (72 to 177 atoms): 121 to 566 s each on 16 vCPUs (AMD EPYC, Intel Xeon).", "optB88-vdW single point on a slab in our DFT code, with a search for lower electronic states, 8 runs (72 to 177 atoms): 32 to 155 s each on 16 vCPUs (AMD EPYC, Intel Xeon).", "RPBE single point on a slab in our DFT code, with a search for lower electronic states, 8 runs (72 to 177 atoms): 27 to 157 s each on 16 vCPUs (AMD EPYC, Intel Xeon)."]}